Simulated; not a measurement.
{"formula": "AlAs", "space_group": "F-43m", "property": "point defect", "of": {"defect": "Al vacancy"}, "method": {"name": "r²SCAN supercell at one k-point, searched from several starting structures in PBEsol, corrected for its size, and set against HSE06's band edges, with the energies of the states that are stable or nearly so from a larger supercell of 128 atoms", "program": "VASP 6.6.1, with our DFT code for the band edges and the permittivity, and pydefect 0.10.1 for the correction", "known_error": "This sort of defect wasn't checked systematically, but donors' levels deeper than 0.1 eV were 0.4 eV from measured ones on average, and anion vacancies' 0.6 eV, and localised holes were up to 0.8 eV too deep; formation energies were 0.5 eV off for Schottky and Frenkel pairs, nearly all in halides, and a like calculation of neutral oxygen vacancies was 0.8 eV off; those tests had no larger supercell."}, "notes": ["At a charge of −1 or above, the vacancy's holes can bond the anions around it in many ways. So further starting structures brought those anions together, or moved one towards the empty site. The most promising new structures, if any, were also relaxed in r²SCAN, and count where it finds them clearly lower. A still lower one isn't ruled out.", "The remaining notes are on the crystal's structure and ground state.", "The gap in r²SCAN is typically 20 to 30% too narrow, by our tests."], "caution": "Some of these results are doubtful; see the notes after them.", "values": {"host_band_gap_eV": 2.09, "stable_charges": null, "transition_levels": [{"charges": "+1/-1", "above_valence_band_eV": null, "below_conduction_band_eV": null}, {"charges": "-1/-2", "above_valence_band_eV": null, "below_conduction_band_eV": null}, {"charges": "-2/-3", "above_valence_band_eV": 1.64, "below_conduction_band_eV": 0.46, "kind": "hole localised at the defect"}], "formation_energy_with_fermi_level_at_valence_band_top_eV": {"+1": 2.75, "-1": 4.01, "-2": 5.1, "-3": 6.74}, "formation_energy_with_fermi_level_in_mid_gap_eV": 2.96, "growth_for_these_energies": {"favours_the_defect": "most", "chemical_potentials_from_elements_at_0_K_eV": {"Al": -1.25}, "in_equilibrium_with": ["elemental As"]}, "opposite_growth": {"chemical_potentials_from_elements_at_0_K_eV": {"Al": 0.0}, "in_equilibrium_with": ["elemental Al"], "adds_to_formation_energy_eV": 1.25}, "unpaired_electrons": {"+1": 0, "-1": 2, "-2": 1, "-3": 0}}, "structure": {"cell": {"a": 5.678}, "sites": [["Al", "4a", 0, 0, 0], ["As", "4c", 0.25, 0.25, 0.25]], "relaxed_in": "r²SCAN", "starting_structure": "a measured one from the Crystallography Open Database"}, "ground_state": {"method": "r²SCAN", "program": "our DFT code", "energy_above_hull_meV_per_atom": 0, "magnetic_order": "none"}, "notes_on_the_results": {"notes": ["Charges from +1 to −3 were calculated, in a supercell of 54 atoms whose images lie 12.0 Å apart. There, at one mean-value k-point, away from Γ, VASP relaxed 24 defect structures with PBEsol, and then, with r²SCAN, the best at each charge that the defect held. A relaxation stops, often at its first step in the second functional, once it is predicted to gain under 4 meV more in the first or 8 meV in the second, and that gain is counted. One that runs out of steps may have up to 50 meV left. The size correction (after Kumagai and Oba) uses a static permittivity of 10.2.", "Aligned by the mean electrostatic potential, HSE06's valence-band top lies 0.24 eV below r²SCAN's, and its conduction-band bottom 0.05 eV above r²SCAN's, whose gap is 1.81 eV with the supercell's settings. Unless it is said below, a deep level stays put while those edges move, so its depth changes by that edge's shift.", "With r²SCAN, VASP also relaxed the states that are stable or nearly so in a larger supercell, of 128 atoms whose images lie 16.1 Å apart, and corrected them likewise. That changed their energies by +0.13 eV at +1, +0.04 eV at 0, +0.15 eV at −1, +0.08 eV at −2, +0.17 eV at −2 with the hole trapped, +0.10 eV at −2 with the hole trapped in another way and −0.05 eV at −3. The results include those changes, while the structures, the relaxation that follows a capture and any other state's energy are the first cell's. Counting from the valence-band top, the first cell alone gave (+1/−2) unsettled at 0.77 eV; (−2/−3) at 1.86 eV. Not all of that is settled. A still larger cell might move (+1/−1), (−2/−3) and the formation energy by up to as much again, either way.", "The level (−1/−2) isn't settled, since if the localised hole comes out too deep, it comes out too near the valence band. The crossing (−1/−3) doesn't depend on that, and lies 1.36 eV above the valence-band top. At the level (−2/−3) the hole is localised on a single As (one with 3 Al neighbours). Its energy is taken from the orbital that it empties, in the distorted cell with that orbital filled, since r²SCAN would spread it out, and moves with the valence-band top from r²SCAN to HSE06.", "At a charge of −3, its 4 nearest As (at first 2.46 Å away) move about 0.2 Å inwards. At a charge of −1, with two unpaired electrons and 68% of the atoms' spin on three As, its 4 nearest As (at first 2.46 Å away) move by up to 0.1 Å outwards and 0.3 Å inwards. At a charge of +1, one As atom nearby moves 2.3 Å, into the empty site, and then has 3 As at 2.51 Å. At a charge of −2 the defect has the localised hole. 53% of its orbital is on one As, with 22% in all on two more As nearby. The first As's 3 bonds to Al, of 2.40 Å, lengthen by 0.04 Å. The As moves 0.25 Å relative to those neighbours.", "The following capture's numbers are only for information, and aren't settled, since the energy of one of its two charges isn't. At a charge of 0 the defect can capture a hole from the valence-band top, which frees 1.07 eV. The atoms then rearrange, by 19.2 amu^½ Å in mass-weighted distance, and give 0.53 eV to phonons, so the emission peaks at 0.54 eV. An atom moves by 1.5 Å or more, so that distance is too long if a like site lies nearer. By the forces that set off that motion, the phonons' mean energy is 12 meV, and so the Huang–Rhys factor is 43. That makes the band 0.19 eV wide at half its height in the cold, and 0.40 eV at 300 K. The two states' parabolas cross 0.14 eV up, which is the classical barrier to capture without light. Any error in HSE06's gap passes into these energies. This capture is at the level (+1/0), 1.07 eV above the valence-band top and 1.02 eV below the conduction-band bottom. That isn't among the levels above, since the state at a charge of 0 seems to miss being stable by 0.45 eV (which isn't settled) where it comes nearest. In that state, with one unpaired electron and 64% of the atoms' spin on three As, its 4 nearest As (at first 2.46 Å away) move by up to 0.2 Å outwards and 0.3 Å inwards. One pair of parabolas doesn't describe so long a move, so the phonons' energy, the Huang–Rhys factor and the barrier can't be trusted. In our tests in GaN, this method's emission peaks were 0.15 to 0.9 eV too low.", "This method gives each carrier all of its band edge's move from r²SCAN to HSE06, or none of it, though a carrier may really take a part. Carriers that several atoms near the defect share, or that spread widely only in the larger supercell, are given none, which may leave the calculated state too low at a charge of −1. Carriers in a wide orbital are given all of it, which raises the calculated state by 0.5 eV at a charge of 0, and may be too much. So the energy at a charge of 0 turns on that, and isn't settled. That leaves the list of stable charges and the level (+1/−1) unsettled.", "These numbers aren't settled, and are only for information. The charges that came out stable are +1, −1, −2 and −3. With the Fermi level at the valence-band top, the formation energy came out at 3.83 eV at a charge of 0. Counted from the valence-band top, the runs put the level (+1/−1) at 0.63 eV and the level (−1/−2) at 1.09 eV.", "The size correction reaches 2.0 eV in the first supercell, so the energy at a charge of −3 is less sure. The charge −2 is stable by only 0.27 eV, which is within this method's error, so it may not be stable at all. No charge more positive than +1 was calculated, though one was stable low in the gap for most such vacancies that we took further, so a level may be missing. Each charge's spin was chosen at a k-point that splits degenerate levels, and in PBEsol unless another came close there, so a higher one may be the true one. At a charge of +1 it has in effect become As on Al's site beside a vacancy of As. No barrier to that change was calculated, so a plain vacancy may persist, with other levels. Only the nearest neighbours are listed, so longer bonds may be left out."]}, "run_times": {"this_property": ["Our DFT code, r²SCAN single point (2 atoms, 6×6×6 k-mesh): 4 s on 4 vCPUs (AMD EPYC).", "Our DFT code, HSE06 single point with band energies (2 atoms, 6×6×6 k-mesh, bands at 1 k-point): 5 s on 16 vCPUs (AMD EPYC).", "Our DFT code, r²SCAN single point with band energies (2 atoms, 7×7×7 k-mesh, bands at 4 k-points): 5 s on 4 vCPUs (AMD EPYC).", "Our DFT code, r²SCAN DFPT Γ-point phonons, permittivity and Born charges with their ground state (2 atoms, 7×7×7 k-mesh, further k-points of its own for the field's response): 6 s on 4 vCPUs (AMD EPYC).", "pydefect, finite-size charge corrections, 40 runs: 1 to 3 s each on 4 vCPUs (Intel Xeon), summing to 80 s.", "Its runs, timed or not, include those on the perfect crystal, and any on an element, but not those behind its hull of competing phases."]}}